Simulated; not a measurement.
{"subject": "A step of wet etching: the Si–N bond of Si(OSiH₃)(NH₂)₂–NHSiH₃, attacked in water by H₃O⁺ (hydrolysis), with 3 further water molecules", "context": "The cluster is a free molecule that stands for one site of silicon oxynitride, with no lattice to hold it. The etchant is met in acid baths. Clusters and etchants are crossed systematically, so this needn't be a workable etch, and one step's rate isn't a film's etch rate.", "cluster_smiles": "N[Si:1](N)(O[SiH3])[NH:2][SiH3]", "etchant_smiles": "[OH3+:3]", "numbered_atoms": "1 is the centre, 2 leaves it, and 3 or an atom like it attacks. Protons on N, O, S and halogens are free to move, so the names are of the starting forms.", "total_charge": 1, "method": {"search": "A learned potential (OrbMol-v2), with a correction for the solvent that we fitted to DFT, searched at random for the complexes, intermediates and saddles, with protons passing directly or by way of the other molecules. It kept only paths on which the named etchant breaks the named bond, though a water may bind the centre too, and which leave the cluster's other bonds whole. So an attack by another of the molecules, on another bond or on a capping group may be faster. Most of that search ran on a quicker network that we taught to copy the potential, which then refined the lowest. All structures are closed shells, so no path by way of radicals, or of the solid's own electrons and holes, was searched.", "structures_and_vibrations": "B3LYP-D4 in PySCF, in a C-PCM continuum of water with SMD's radii (but at least 2 Å for metals), then converged the lowest candidates, followed each saddle downhill to both its ends by relaxations in short steps, and gave the vibrations, by differences of its forces. Its basis is def2-SVP on H to F, and def2-TZVP on heavier atoms without the main groups' f functions, with diffuse functions on N, chalcogens and halogens. Every structure, vibration and energy here is from DFT or beyond. ", "energies": "Final energies are single points by PySCF, in the def2-TZVPD basis with density fitting, in SMD's continuum of water at 25 °C, with SMD18's radii for Br and I and at least 2 Å for each metal. Elements past Kr have def2's scalar-relativistic core potentials, and there is no other relativity, no spin–orbit coupling and no counterpoise correction. The second continuum is C-PCM, with 1.2 times the van der Waals radii (1.32 Å for H, and at least 2.4 Å for metals) and no surface tensions. The values in a vacuum are on the same structures. There most ions with two or more negative charges don't bind their last electrons, which only the basis holds in. CCSD(T) is a composite estimate of its basis limit in a vacuum, with ωB97M-V's solvation energy added: Hartree–Fock in quadruple zeta, MP2's correlation extrapolated from triple and quadruple zeta (both by PySCF), and Psi4's DLPNO-CCSD(T) less its local MP2 in triple zeta, with its normal cut-offs, but for a tight one on pairs and looser ones on triples. The bases are jun-cc-pV(n+d)Z for H, B to F and Al to Cl, cc-pwCVnZ for the d block, and aug-cc-pwCVnZ less its highest diffuse shell for the heavier p block, with core potentials from Cu on. The d block's outer cores and the heavier p block's d shells are correlated, and other cores are frozen. On 14 small reactions of ours, the local approximation was 0.014 eV (0.6% of their mean size) from canonical CCSD(T) on average, and at most 0.04 eV (3%), and bound every complex a little too weakly.", "charges_and_bond_orders": "Charges, Wiberg's bond orders (both in intrinsic atomic orbitals) and frontier levels are ωB97M-V's in SMD. Atoms are numbered by their lines in that point's own structure, and angles are in degrees.", "free_energies": "A free energy adds to each method's energy the zero-point and thermal terms of a rigid rotor and harmonic oscillator, with Grimme's free-rotor entropy for soft modes, at 1 mol/L. Each state is the lowest arrangement that was found for it, with no symmetry number or entropy of conformers, so values are for one bond. Changes of conformer and of hydrogen bonds, the moves of protons away from an intermediate's centre or within the reactants' and products' complexes, and a metal's uptake of water are all taken to be fast.", "barriers_and_rates": "The barrier is the largest rise in free energy along the path, from the separate reactants, their complex, or any intermediate that is reached before that rise's top. B3LYP-D4, with estimated thermal terms, judges which minima off the path are so reached. But where such a minimum seemed deep enough to raise the barrier, and its way in lay within about 30 kJ/mol of that top, ωB97M-V at 25 °C settles it for all methods. Every method's barrier is along the path that is lowest by ωB97M-V, which needn't be its own lowest. Rates are Eyring's, with no tunnelling or recrossing. The continuum is that of pure water at 25 °C at every temperature, which is a rough stand-in for a hot or concentrated bath, and its own entropy is counted in the energy. Bringing molecules together costs a gas's entropy here, so a barrier from the separate reactants probably grows too fast with temperature, by roughly 15 kJ/mol in 100 K, and these rates give no reliable activation energy."}, "known_errors": "These calculations missed their check against measurements, in every method. On 31 measured rates of molecules in water, ωB97M-V's barriers are 13 kJ/mol (17%) off on average, which is over a hundredfold in rate. It orders 49 of 53 clearly different pairs of molecules' rates rightly, but its differences are about as far off as the measured ones are large. Against 19 etch rates of Si, Ge and their compounds, each taken as one site's barrier, it's 27 kJ/mol (30%) off, and orders only 16 of 21 clear pairs rightly, so it doesn't predict selectivities. Its 22 activation energies are 30 kJ/mol (51%) too low on average. No molecule tested an oxidation, fluoride's attack on Si, or any bond of Si or Ge but Si–O, and nothing tested HfO₂, ZrO₂, a low-k film or any III–V compound but AlN. For Si–N bonds, ωB97M-V's barriers are 38 kJ/mol (40%) too low on average against six etch rates of silicon nitride, and they wrongly make it faster than silica in dilute HF. Water's own path also runs in such a bath, so a barrier above water's doesn't mean that this etchant slows the step. In our own tests, three new searches in place of the one, with an earlier and less thorough way of following them up, moved 102 barriers by 4 kJ/mol (6%) on average, 13 of them by over 10, and by at most 26. Converging and vibrating the structures again in a triple-zeta basis on every atom moved 21 smaller cases' barriers by 1.2 kJ/mol (1.4%) on average, and by at most 4. The forces leave out the grid's response. Adding it, on a finer grid, moved 34 structures' free energies by 0.3 kJ/mol on average (0.4% of a typical barrier), and by at most 3.", "separate_reactants": {"about": "The zero of every level is the cluster alone at 1 mol/L, and the etchant together with its waters at 1 mol/L, each in the continuum.", "cluster": {"centre": "Si2", "centre's_charge": 1.8, "centre's_neighbours": [{"atoms": "Si2–N4", "group": "NH(Si), which leaves", "length_ang": 1.722, "bond_order": 0.75, "charge": -1.2, "hydrogen_bonds_accepted": 0}, {"atoms": "Si2–N1", "group": "NH₂", "length_ang": 1.71, "bond_order": 0.82, "charge": -1.06, "hydrogen_bonds_accepted": 0, "angle_from_the_leaving_atom": 120}, {"atoms": "Si2–N3", "group": "NH₂", "length_ang": 1.702, "bond_order": 0.84, "charge": -1.05, "hydrogen_bonds_accepted": 0, "angle_from_the_leaving_atom": 108}, {"atoms": "Si2–O6", "group": "O(Si)", "length_ang": 1.654, "bond_order": 0.67, "charge": -1.02, "hydrogen_bonds_accepted": 0, "angle_from_the_leaving_atom": 101}], "highest_filled_eV": -9.398, "lowest_empty_eV": 0.854}, "etchant_with_its_waters": {"molecules": "H₃O⁺ + 3 H₂O", "highest_filled_eV": -12.24, "imaginary_modes_counted_as_real_per_cm": ["30i"]}}, "mechanism": "associative: the centre takes a new group, and the bond breaks afterwards", "lowest_path_found": [{"point": "the reactants' complex", "molecules": "Si₃H₁₂N₃O⁺ + 4 H₂O", "free_energy_at_25_C_kJ_per_mol": {"ωB97M-V": -6.3, "PBE0-D3(BJ)": -13.9, "r²SCAN-D4": -10.6, "LC-ωPBE-D3(BJ)": -7.0, "ωB97M-V in C-PCM": -13.0}, "energy_without_thermal_terms_by_ωB97M-V_kJ_per_mol": -81.0, "centre": "Si2", "centre's_charge": 1.84, "centre's_neighbours": [{"atoms": "Si2–N6", "group": "NH(Si), which leaves", "length_ang": 1.683, "bond_order": 0.86, "charge": -1.2, "hydrogen_bonds_accepted": 0}, {"atoms": "Si2–N1", "group": "NH₃", "length_ang": 1.83, "bond_order": 0.56, "charge": -0.8, "hydrogen_bonds_accepted": 0, "angle_from_the_leaving_atom": 110}, {"atoms": "Si2–N3", "group": "NH₂", "length_ang": 1.704, "bond_order": 0.84, "charge": -1.02, "hydrogen_bonds_accepted": 1, "angle_from_the_leaving_atom": 113}, {"atoms": "Si2–O4", "group": "O(Si)", "length_ang": 1.616, "bond_order": 0.76, "charge": -1.0, "hydrogen_bonds_accepted": 0, "angle_from_the_leaving_atom": 109}]}, {"point": "saddle 1", "what": "Between the two ends of its descents, Si2–O10 forms.", "unstable_mode_per_cm": "125i", "that_mode_mostly_changes": ["Si2–O10"], "free_energy_at_25_C_kJ_per_mol": {"ωB97M-V": 7.4, "PBE0-D3(BJ)": 9.2, "r²SCAN-D4": 7.8, "LC-ωPBE-D3(BJ)": 8.7, "ωB97M-V in C-PCM": 5.4}, "energy_without_thermal_terms_by_ωB97M-V_kJ_per_mol": -79.0, "centre": "Si2", "centre's_charge": 1.79, "centre's_neighbours": [{"atoms": "Si2–N6", "group": "NH(Si), which leaves", "length_ang": 1.704, "bond_order": 0.8, "charge": -1.19, "hydrogen_bonds_accepted": 0}, {"atoms": "Si2–N1", "group": "NH₃", "length_ang": 1.875, "bond_order": 0.52, "charge": -0.78, "hydrogen_bonds_accepted": 0, "angle_from_the_leaving_atom": 98}, {"atoms": "Si2–N3", "group": "NH₂", "length_ang": 1.72, "bond_order": 0.81, "charge": -1.0, "hydrogen_bonds_accepted": 1, "angle_from_the_leaving_atom": 121}, {"atoms": "Si2–O4", "group": "O(Si)", "length_ang": 1.622, "bond_order": 0.75, "charge": -1.0, "hydrogen_bonds_accepted": 0, "angle_from_the_leaving_atom": 114}, {"atoms": "Si2–O10", "group": "OH₂", "length_ang": 2.38, "bond_order": 0.17, "charge": -0.74, "hydrogen_bonds_accepted": 0, "angle_from_the_leaving_atom": 81}]}, {"point": "intermediate 1", "what": "an adduct", "molecules": "Si₃H₁₄N₃O₂⁺ + 3 H₂O", "free_energy_at_25_C_kJ_per_mol": {"ωB97M-V": -13.1, "PBE0-D3(BJ)": -15.3, "r²SCAN-D4": -16.8, "LC-ωPBE-D3(BJ)": -16.7, "ωB97M-V in C-PCM": -14.8}, "energy_without_thermal_terms_by_ωB97M-V_kJ_per_mol": -98.1, "centre": "Si2", "centre's_charge": 1.77, "centre's_neighbours": [{"atoms": "Si2–N6", "group": "NH(Si), which leaves", "length_ang": 1.724, "bond_order": 0.78, "charge": -1.18, "hydrogen_bonds_accepted": 0}, {"atoms": "Si2–N1", "group": "NH₃", "length_ang": 1.974, "bond_order": 0.44, "charge": -0.76, "hydrogen_bonds_accepted": 0, "angle_from_the_leaving_atom": 91}, {"atoms": "Si2–N3", "group": "NH₂", "length_ang": 1.733, "bond_order": 0.79, "charge": -1.0, "hydrogen_bonds_accepted": 1, "angle_from_the_leaving_atom": 123}, {"atoms": "Si2–O4", "group": "O(Si)", "length_ang": 1.655, "bond_order": 0.68, "charge": -1.02, "hydrogen_bonds_accepted": 0, "angle_from_the_leaving_atom": 118}, {"atoms": "Si2–O10", "group": "OH₂", "length_ang": 1.882, "bond_order": 0.41, "charge": -0.71, "hydrogen_bonds_accepted": 0, "angle_from_the_leaving_atom": 89}], "imaginary_modes_counted_as_real_per_cm": ["23i"]}, {"point": "saddle 2", "what": "Between the two ends of its descents, H29 moves from O9 to O10.", "unstable_mode_per_cm": "533i", "that_mode_mostly_changes": ["O9–H29", "O10–H29"], "free_energy_at_25_C_kJ_per_mol": {"ωB97M-V": -1.8, "PBE0-D3(BJ)": -8.1, "r²SCAN-D4": -12.4, "LC-ωPBE-D3(BJ)": -7.1, "ωB97M-V in C-PCM": -3.3}, "energy_without_thermal_terms_by_ωB97M-V_kJ_per_mol": -83.4, "note": "By ωB97M-V, with the thermal terms, it lies under a neighbouring minimum, and so is no barrier from that side.", "centre": "Si2", "centre's_charge": 1.76, "centre's_neighbours": [{"atoms": "Si2–N6", "group": "NH(Si), which leaves", "length_ang": 1.728, "bond_order": 0.78, "charge": -1.18, "hydrogen_bonds_accepted": 0}, {"atoms": "Si2–N1", "group": "NH₃", "length_ang": 1.997, "bond_order": 0.42, "charge": -0.76, "hydrogen_bonds_accepted": 0, "angle_from_the_leaving_atom": 90}, {"atoms": "Si2–N3", "group": "NH₂", "length_ang": 1.74, "bond_order": 0.78, "charge": -1.0, "hydrogen_bonds_accepted": 1, "angle_from_the_leaving_atom": 127}, {"atoms": "Si2–O4", "group": "O(Si)", "length_ang": 1.663, "bond_order": 0.66, "charge": -1.02, "hydrogen_bonds_accepted": 0, "angle_from_the_leaving_atom": 118}, {"atoms": "Si2–O9", "group": "OH", "length_ang": 1.835, "bond_order": 0.46, "charge": -0.77, "hydrogen_bonds_accepted": 1, "angle_from_the_leaving_atom": 92}], "other_changing_bonds": [{"atoms": "O9–H29", "length_ang": 1.223, "bond_order": 0.4}, {"atoms": "O10–H29", "length_ang": 1.194, "bond_order": 0.43}]}, {"point": "intermediate 2", "what": "an adduct", "molecules": "Si₃H₁₃N₃O₂ + H₃O⁺ + 2 H₂O", "free_energy_at_25_C_kJ_per_mol": {"ωB97M-V": 0.3, "PBE0-D3(BJ)": -9.4, "r²SCAN-D4": -14.9, "LC-ωPBE-D3(BJ)": -5.6, "ωB97M-V in C-PCM": 3.0}, "energy_without_thermal_terms_by_ωB97M-V_kJ_per_mol": -84.0, "centre": "Si2", "centre's_charge": 1.77, "centre's_neighbours": [{"atoms": "Si2–N6", "group": "NH(Si), which leaves", "length_ang": 1.731, "bond_order": 0.77, "charge": -1.18, "hydrogen_bonds_accepted": 0}, {"atoms": "Si2–N1", "group": "NH₃", "length_ang": 2.032, "bond_order": 0.4, "charge": -0.76, "hydrogen_bonds_accepted": 0, "angle_from_the_leaving_atom": 89}, {"atoms": "Si2–N3", "group": "NH₂", "length_ang": 1.763, "bond_order": 0.71, "charge": -0.99, "hydrogen_bonds_accepted": 1, "angle_from_the_leaving_atom": 123}, {"atoms": "Si2–O4", "group": "O(Si)", "length_ang": 1.728, "bond_order": 0.57, "charge": -1.02, "hydrogen_bonds_accepted": 0, "angle_from_the_leaving_atom": 92}, {"atoms": "Si2–O10", "group": "OH", "length_ang": 1.7, "bond_order": 0.66, "charge": -0.87, "hydrogen_bonds_accepted": 1, "angle_from_the_leaving_atom": 120}], "imaginary_modes_counted_as_real_per_cm": ["9i"]}, {"point": "saddle 3", "what": "Between the two ends of its descents, H25 moves from O8 to N3 and H27 moves from O9 to O8.", "unstable_mode_per_cm": "644i", "that_mode_mostly_changes": ["O9–H27", "O8–H27"], "free_energy_at_25_C_kJ_per_mol": {"ωB97M-V": -1.2, "PBE0-D3(BJ)": -11.8, "r²SCAN-D4": -17.0, "LC-ωPBE-D3(BJ)": -6.9, "ωB97M-V in C-PCM": -0.3}, "energy_without_thermal_terms_by_ωB97M-V_kJ_per_mol": -83.7, "note": "By ωB97M-V, with the thermal terms, it lies under a neighbouring minimum, and so is no barrier from that side.", "centre": "Si2", "centre's_charge": 1.77, "centre's_neighbours": [{"atoms": "Si2–N6", "group": "NH(Si), which leaves", "length_ang": 1.729, "bond_order": 0.78, "charge": -1.17, "hydrogen_bonds_accepted": 0}, {"atoms": "Si2–N1", "group": "NH₃", "length_ang": 2.018, "bond_order": 0.41, "charge": -0.76, "hydrogen_bonds_accepted": 0, "angle_from_the_leaving_atom": 89}, {"atoms": "Si2–N3", "group": "NH₂", "length_ang": 1.775, "bond_order": 0.69, "charge": -0.97, "hydrogen_bonds_accepted": 1, "angle_from_the_leaving_atom": 123}, {"atoms": "Si2–O4", "group": "O(Si)", "length_ang": 1.729, "bond_order": 0.57, "charge": -1.02, "hydrogen_bonds_accepted": 0, "angle_from_the_leaving_atom": 92}, {"atoms": "Si2–O10", "group": "OH", "length_ang": 1.705, "bond_order": 0.65, "charge": -0.87, "hydrogen_bonds_accepted": 1, "angle_from_the_leaving_atom": 121}], "other_changing_bonds": [{"atoms": "N3–H25", "length_ang": 1.591, "bond_order": 0.21}, {"atoms": "O8–H25", "length_ang": 1.051, "bond_order": 0.62}, {"atoms": "O8–H27", "length_ang": 1.2, "bond_order": 0.43}, {"atoms": "O9–H27", "length_ang": 1.222, "bond_order": 0.41}]}, {"point": "intermediate 3", "what": "an adduct", "molecules": "Si₃H₁₄N₃O₂⁺ + 3 H₂O", "free_energy_at_25_C_kJ_per_mol": {"ωB97M-V": -58.0, "PBE0-D3(BJ)": -60.1, "r²SCAN-D4": -61.9, "LC-ωPBE-D3(BJ)": -61.6, "ωB97M-V in C-PCM": -59.9}, "energy_without_thermal_terms_by_ωB97M-V_kJ_per_mol": -150.5, "centre": "Si2", "centre's_charge": 1.79, "centre's_neighbours": [{"atoms": "Si2–N6", "group": "NH(Si), which leaves", "length_ang": 1.724, "bond_order": 0.79, "charge": -1.18, "hydrogen_bonds_accepted": 0}, {"atoms": "Si2–N1", "group": "NH₃", "length_ang": 1.97, "bond_order": 0.44, "charge": -0.76, "hydrogen_bonds_accepted": 0, "angle_from_the_leaving_atom": 91}, {"atoms": "Si2–N3", "group": "NH₃", "length_ang": 1.971, "bond_order": 0.45, "charge": -0.76, "hydrogen_bonds_accepted": 0, "angle_from_the_leaving_atom": 93}, {"atoms": "Si2–O4", "group": "O(Si)", "length_ang": 1.676, "bond_order": 0.63, "charge": -1.01, "hydrogen_bonds_accepted": 1, "angle_from_the_leaving_atom": 118}, {"atoms": "Si2–O8", "group": "OH", "length_ang": 1.644, "bond_order": 0.78, "charge": -0.92, "hydrogen_bonds_accepted": 0, "angle_from_the_leaving_atom": 125}]}, {"point": "saddle 4", "what": "Between the two ends of its descents, Si2–O8 forms.", "unstable_mode_per_cm": "53i", "that_mode_mostly_changes": ["Si2–O8"], "free_energy_at_25_C_kJ_per_mol": {"ωB97M-V": -22.6, "PBE0-D3(BJ)": -19.2, "r²SCAN-D4": -24.5, "LC-ωPBE-D3(BJ)": -24.0, "ωB97M-V in C-PCM": -26.4}, "energy_without_thermal_terms_by_ωB97M-V_kJ_per_mol": -112.3, "centre": "Si2", "centre's_charge": 1.79, "centre's_neighbours": [{"atoms": "Si2–N6", "group": "NH(Si), which leaves", "length_ang": 1.732, "bond_order": 0.73, "charge": -1.2, "hydrogen_bonds_accepted": 0}, {"atoms": "Si2–N1", "group": "NH₃", "length_ang": 1.932, "bond_order": 0.47, "charge": -0.74, "hydrogen_bonds_accepted": 0, "angle_from_the_leaving_atom": 100}, {"atoms": "Si2–N3", "group": "NH₃", "length_ang": 1.946, "bond_order": 0.47, "charge": -0.75, "hydrogen_bonds_accepted": 0, "angle_from_the_leaving_atom": 100}, {"atoms": "Si2–O4", "group": "O(Si)", "length_ang": 1.676, "bond_order": 0.65, "charge": -1.02, "hydrogen_bonds_accepted": 0, "angle_from_the_leaving_atom": 104}, {"atoms": "Si2–O8", "group": "OH₂", "length_ang": 2.563, "bond_order": 0.13, "charge": -0.77, "hydrogen_bonds_accepted": 0, "angle_from_the_leaving_atom": 177}, {"atoms": "Si2–O9", "group": "OH", "length_ang": 1.705, "bond_order": 0.65, "charge": -0.86, "hydrogen_bonds_accepted": 1, "angle_from_the_leaving_atom": 101}]}, {"point": "intermediate 4", "what": "an adduct", "molecules": "Si₃H₁₆N₃O₃⁺ + 2 H₂O", "free_energy_at_25_C_kJ_per_mol": {"ωB97M-V": -32.3, "PBE0-D3(BJ)": -30.1, "r²SCAN-D4": -36.1, "LC-ωPBE-D3(BJ)": -36.1, "ωB97M-V in C-PCM": -35.5}, "energy_without_thermal_terms_by_ωB97M-V_kJ_per_mol": -125.1, "centre": "Si2", "centre's_charge": 1.76, "centre's_neighbours": [{"atoms": "Si2–N6", "group": "NH(Si), which leaves", "length_ang": 1.769, "bond_order": 0.68, "charge": -1.19, "hydrogen_bonds_accepted": 0}, {"atoms": "Si2–N1", "group": "NH₃", "length_ang": 1.957, "bond_order": 0.45, "charge": -0.74, "hydrogen_bonds_accepted": 0, "angle_from_the_leaving_atom": 94}, {"atoms": "Si2–N3", "group": "NH₃", "length_ang": 1.957, "bond_order": 0.45, "charge": -0.75, "hydrogen_bonds_accepted": 0, "angle_from_the_leaving_atom": 94}, {"atoms": "Si2–O4", "group": "O(Si)", "length_ang": 1.712, "bond_order": 0.6, "charge": -1.03, "hydrogen_bonds_accepted": 0, "angle_from_the_leaving_atom": 98}, {"atoms": "Si2–O8", "group": "OH₂", "length_ang": 1.99, "bond_order": 0.35, "charge": -0.7, "hydrogen_bonds_accepted": 0, "angle_from_the_leaving_atom": 178}, {"atoms": "Si2–O9", "group": "OH", "length_ang": 1.736, "bond_order": 0.59, "charge": -0.87, "hydrogen_bonds_accepted": 1, "angle_from_the_leaving_atom": 94}]}, {"point": "saddle 5", "what": "Between the two ends of its descents, H19 moves from O11 to O10, H24 moves from O9 to O11 and H28 moves from O10 to N6.", "unstable_mode_per_cm": "724i", "that_mode_mostly_changes": ["O10–H19", "O11–H19"], "free_energy_at_25_C_kJ_per_mol": {"ωB97M-V": -7.8, "PBE0-D3(BJ)": -16.3, "r²SCAN-D4": -26.4, "LC-ωPBE-D3(BJ)": -18.8, "ωB97M-V in C-PCM": -1.2}, "energy_without_thermal_terms_by_ωB97M-V_kJ_per_mol": -98.2, "centre": "Si2", "centre's_charge": 1.75, "centre's_neighbours": [{"atoms": "Si2–N6", "group": "NH(Si), which leaves", "length_ang": 1.852, "bond_order": 0.59, "charge": -1.13, "hydrogen_bonds_accepted": 1}, {"atoms": "Si2–N1", "group": "NH₃", "length_ang": 1.983, "bond_order": 0.43, "charge": -0.75, "hydrogen_bonds_accepted": 0, "angle_from_the_leaving_atom": 90}, {"atoms": "Si2–N3", "group": "NH₃", "length_ang": 1.981, "bond_order": 0.43, "charge": -0.74, "hydrogen_bonds_accepted": 0, "angle_from_the_leaving_atom": 90}, {"atoms": "Si2–O4", "group": "O(Si)", "length_ang": 1.741, "bond_order": 0.55, "charge": -1.02, "hydrogen_bonds_accepted": 0, "angle_from_the_leaving_atom": 90}, {"atoms": "Si2–O8", "group": "OH", "length_ang": 1.751, "bond_order": 0.6, "charge": -0.95, "hydrogen_bonds_accepted": 0, "angle_from_the_leaving_atom": 176}, {"atoms": "Si2–O9", "group": "OH", "length_ang": 1.777, "bond_order": 0.54, "charge": -0.86, "hydrogen_bonds_accepted": 1, "angle_from_the_leaving_atom": 89}], "other_changing_bonds": [{"atoms": "N6–H28", "length_ang": 1.596, "bond_order": 0.21}, {"atoms": "O9–H24", "length_ang": 1.498, "bond_order": 0.21}, {"atoms": "O10–H19", "length_ang": 1.215, "bond_order": 0.41}, {"atoms": "O10–H28", "length_ang": 1.053, "bond_order": 0.63}, {"atoms": "O11–H19", "length_ang": 1.203, "bond_order": 0.43}, {"atoms": "O11–H24", "length_ang": 1.04, "bond_order": 0.63}], "other_imaginary_modes_counted_as_real_per_cm": ["27i"]}, {"point": "intermediate 5", "what": "an adduct", "molecules": "Si₃H₁₆N₃O₃⁺ + 2 H₂O", "free_energy_at_25_C_kJ_per_mol": {"ωB97M-V": -72.8, "PBE0-D3(BJ)": -70.1, "r²SCAN-D4": -74.3, "LC-ωPBE-D3(BJ)": -78.7, "ωB97M-V in C-PCM": -76.9}, "energy_without_thermal_terms_by_ωB97M-V_kJ_per_mol": -169.8, "centre": "Si2", "centre's_charge": 1.77, "centre's_neighbours": [{"atoms": "Si2–N6", "group": "NH₂(Si), which leaves", "length_ang": 1.977, "bond_order": 0.45, "charge": -0.93, "hydrogen_bonds_accepted": 0}, {"atoms": "Si2–N1", "group": "NH₃", "length_ang": 1.977, "bond_order": 0.44, "charge": -0.75, "hydrogen_bonds_accepted": 0, "angle_from_the_leaving_atom": 87}, {"atoms": "Si2–N3", "group": "NH₃", "length_ang": 1.959, "bond_order": 0.45, "charge": -0.75, "hydrogen_bonds_accepted": 0, "angle_from_the_leaving_atom": 89}, {"atoms": "Si2–O4", "group": "O(Si)", "length_ang": 1.723, "bond_order": 0.56, "charge": -1.02, "hydrogen_bonds_accepted": 0, "angle_from_the_leaving_atom": 86}, {"atoms": "Si2–O8", "group": "OH", "length_ang": 1.722, "bond_order": 0.63, "charge": -0.93, "hydrogen_bonds_accepted": 0, "angle_from_the_leaving_atom": 178}, {"atoms": "Si2–O9", "group": "OH", "length_ang": 1.745, "bond_order": 0.59, "charge": -0.89, "hydrogen_bonds_accepted": 1, "angle_from_the_leaving_atom": 85}]}, {"point": "saddle 6", "what": "Between the two ends of its descents, Si2–N6 breaks.", "unstable_mode_per_cm": "105i", "that_mode_mostly_changes": ["Si2–N6"], "free_energy_at_25_C_kJ_per_mol": {"ωB97M-V": -54.9, "PBE0-D3(BJ)": -48.5, "r²SCAN-D4": -55.9, "LC-ωPBE-D3(BJ)": -55.2, "ωB97M-V in C-PCM": -53.6}, "energy_without_thermal_terms_by_ωB97M-V_kJ_per_mol": -145.6, "centre": "Si2", "centre's_charge": 1.8, "centre's_neighbours": [{"atoms": "Si2–N6", "group": "NH₂(Si), which leaves", "length_ang": 2.601, "bond_order": 0.16, "charge": -0.99, "hydrogen_bonds_accepted": 0}, {"atoms": "Si2–N1", "group": "NH₃", "length_ang": 1.938, "bond_order": 0.47, "charge": -0.75, "hydrogen_bonds_accepted": 0, "angle_from_the_leaving_atom": 85}, {"atoms": "Si2–N3", "group": "NH₃", "length_ang": 1.938, "bond_order": 0.47, "charge": -0.75, "hydrogen_bonds_accepted": 0, "angle_from_the_leaving_atom": 86}, {"atoms": "Si2–O4", "group": "O(Si)", "length_ang": 1.678, "bond_order": 0.64, "charge": -1.03, "hydrogen_bonds_accepted": 0, "angle_from_the_leaving_atom": 178}, {"atoms": "Si2–O8", "group": "OH", "length_ang": 1.689, "bond_order": 0.69, "charge": -0.92, "hydrogen_bonds_accepted": 0, "angle_from_the_leaving_atom": 78}, {"atoms": "Si2–O9", "group": "OH", "length_ang": 1.692, "bond_order": 0.66, "charge": -0.88, "hydrogen_bonds_accepted": 1, "angle_from_the_leaving_atom": 79}]}, {"point": "the products' complex", "molecules": "Si₂H₁₁N₂O₃⁺ + SiH₅N + 2 H₂O", "free_energy_at_25_C_kJ_per_mol": {"ωB97M-V": -94.4, "PBE0-D3(BJ)": -94.8, "r²SCAN-D4": -102.0, "LC-ωPBE-D3(BJ)": -95.8, "ωB97M-V in C-PCM": -99.1}, "energy_without_thermal_terms_by_ωB97M-V_kJ_per_mol": -187.8, "centre": "Si2", "centre's_charge": 1.85, "centre's_neighbours": [{"atoms": "Si2–N6", "group": "NH₂(Si), which leaves", "length_ang": 3.806, "bond_order": 0, "charge": -1.0, "hydrogen_bonds_accepted": 1}, {"atoms": "Si2–N1", "group": "NH₃", "length_ang": 1.944, "bond_order": 0.45, "charge": -0.76, "hydrogen_bonds_accepted": 0}, {"atoms": "Si2–N3", "group": "NH₃", "length_ang": 1.961, "bond_order": 0.46, "charge": -0.77, "hydrogen_bonds_accepted": 0}, {"atoms": "Si2–O4", "group": "O(Si)", "length_ang": 1.655, "bond_order": 0.66, "charge": -1.02, "hydrogen_bonds_accepted": 1}, {"atoms": "Si2–O8", "group": "OH", "length_ang": 1.64, "bond_order": 0.77, "charge": -0.92, "hydrogen_bonds_accepted": 0}, {"atoms": "Si2–O9", "group": "OH", "length_ang": 1.659, "bond_order": 0.73, "charge": -0.91, "hydrogen_bonds_accepted": 0}]}], "net_reaction": {"about": "That bond's reaction with the neutral reagent, between separate molecules in the continuum with no explicit water, each at 1 mol/L but for water, which is pure. Against eight measured equilibria, ωB97M-V's net reactions are 28 kJ/mol (109%) too favourable for the four in which HF replaces a borate's OH, and 6 (47%) off on average for the rest.", "smiles": "N[Si](N)(N[SiH3])O[SiH3] + O >> N[SiH3] + N[Si](N)(O)O[SiH3]", "free_energy_at_25_C_kJ_per_mol": {"ωB97M-V": -36.8, "PBE0-D3(BJ)": -33.4, "r²SCAN-D4": -39.3, "LC-ωPBE-D3(BJ)": -31.8, "CCSD(T)": -35.8, "ωB97M-V in C-PCM": -39.9}, "energy_without_thermal_terms_by_ωB97M-V_kJ_per_mol": -23.6}, "other_saddles_or_held_points": {"about": "These are the structures' own B3LYP-D4 energies, with no thermal terms, above the reactants' complex. None is on the paths above.", "list": [{"between": ["the products' complex", "an adduct"], "is_a_saddle": false, "energy_kJ_per_mol": 1.7, "changing_bonds_ang": ["Si–N 3.42"]}, {"between": ["the products' complex", "an adduct"], "is_a_saddle": true, "energy_kJ_per_mol": 12.8, "changing_bonds_ang": ["Si–N 2.52"]}, {"between": ["intermediate 3", "intermediate 1"], "is_a_saddle": true, "energy_kJ_per_mol": 20.2, "changing_bonds_ang": ["O–H 1.13", "O–H 1.04", "O–H 1.49", "O–H 1.31"]}, {"between": ["intermediate 3", "an adduct"], "is_a_saddle": true, "energy_kJ_per_mol": 27.6, "changing_bonds_ang": ["N–H 1.42", "O–H 1.56", "O–H 1.14", "O–H 1.05", "O–H 1.02", "O–H 1.48"]}, {"between": ["intermediate 3", "an adduct"], "is_a_saddle": true, "energy_kJ_per_mol": 28.1, "changing_bonds_ang": ["N–H 1.16", "O–H 1.15", "O–H 1.41", "O–H 1.27"]}, {"between": ["an adduct", "an adduct"], "is_a_saddle": true, "energy_kJ_per_mol": 29.6, "changing_bonds_ang": ["N–H 1.14", "O–H 1.45", "O–H 1.20", "O–H 1.22"]}]}, "starts_in_the_search": 10106, "series": ["Si–NHSiH₃, with NH₂ or OSiH₃ on the centre, in which what changes is the number of OSiH₃ groups on the centre", "Si(OSiH₃)(NH₂)₂–NHSiH₃ with each etchant"], "structures_ang": {"the separate cluster": ["N -0.035 -0.396 -2.389", "Si -0.227 -0.539 -0.695", "N -1.629 -1.474 -0.460", "N 1.040 -1.217 0.255", "Si 2.023 -0.392 1.412", "O -0.251 1.017 -0.133", "Si -1.161 2.187 0.565", "H -0.049 -1.234 -2.967", "H 0.623 0.284 -2.763", "H -2.465 -1.341 -1.025", "H -1.845 -1.887 0.443", "H 1.264 -2.199 0.098", "H 1.221 0.198 2.516", "H 2.969 -1.380 1.990", "H 2.813 0.718 0.814", "H -0.248 3.176 1.188", "H -2.047 1.609 1.606", "H -1.997 2.869 -0.455"], "the reactants' complex": ["N 0.941 -1.134 -1.315", "Si -0.502 -1.044 -0.193", "N 0.125 -1.645 1.274", "O -1.608 -1.914 -0.988", "Si -2.750 -3.093 -1.152", "N -1.046 0.543 -0.064", "Si -2.358 1.308 -0.912", "O 2.143 0.201 2.167", "O 2.903 0.630 -0.491", "O 0.550 2.375 1.684", "O 1.560 3.042 -0.773", "H 1.718 -0.470 -1.025", "H 0.683 -0.884 -2.278", "H -0.497 -1.618 2.084", "H 0.612 -2.543 1.257", "H -2.350 -3.982 -2.266", "H -4.048 -2.449 -1.456", "H -2.848 -3.866 0.108", "H -0.533 1.163 0.578", "H -2.249 1.078 -2.374", "H -3.680 0.794 -0.473", "H -2.280 2.759 -0.625", "H 2.607 -0.090 2.966", "H 1.357 -2.074 -1.368", "H 1.487 -0.507 1.951", "H 1.182 2.964 0.135", "H 2.819 0.508 0.480", "H 0.284 2.919 2.440", "H 2.502 1.516 -0.658", "H 2.120 3.833 -0.750", "H 1.156 1.681 2.037"], "saddle 1": ["N 1.036 -1.134 -1.884", "Si 0.463 -0.715 -0.148", "N 1.709 0.431 0.155", "O 0.557 -2.195 0.508", "Si 0.599 -3.166 1.835", "N -1.119 -0.220 -0.544", "Si -2.640 -0.527 0.227", "O -0.785 2.613 1.651", "O 0.571 2.813 -0.807", "O -0.242 -0.021 2.017", "O 0.493 1.362 -3.226", "H 2.019 -1.421 -1.942", "H 0.912 -0.306 -2.509", "H 2.595 0.298 -0.335", "H 1.895 0.702 1.118", "H -0.778 -3.459 2.292", "H 1.355 -2.503 2.926", "H 1.277 -4.424 1.449", "H -1.190 0.306 -1.417", "H -2.574 -1.793 0.990", "H -3.669 -0.644 -0.839", "H -3.076 0.556 1.146", "H -0.459 0.948 1.952", "H 0.483 -1.898 -2.288", "H -0.397 2.798 0.765", "H 0.444 1.989 -2.470", "H 1.090 2.032 -0.472", "H 0.363 -0.099 2.770", "H 1.197 3.554 -0.828", "H -0.388 1.387 -3.631", "H -1.740 2.737 1.540"], "intermediate 1": ["N 1.283 -1.100 -2.163", "Si 0.494 -0.333 -0.524", "N 1.607 0.992 -0.615", "O 0.940 -1.680 0.328", "Si 0.358 -3.089 0.934", "N -1.070 -0.313 -1.250", "Si -2.634 -0.289 -0.504", "O -0.902 2.914 0.989", "O 0.091 3.211 -1.533", "O -0.265 0.395 1.037", "O 0.823 -0.144 3.360", "H 2.273 -1.332 -2.032", "H 1.233 -0.483 -2.982", "H 2.442 0.911 -1.192", "H 1.843 1.473 0.251", "H -0.574 -2.833 2.059", "H 1.508 -3.887 1.419", "H -0.361 -3.847 -0.122", "H -1.112 -0.494 -2.253", "H -3.615 -0.627 -1.567", "H -3.006 1.032 0.062", "H -2.753 -1.293 0.584", "H -0.523 1.379 1.048", "H 0.819 -1.974 -2.428", "H -0.622 3.165 0.071", "H 1.724 -0.496 3.277", "H 0.685 2.441 -1.333", "H 0.164 0.170 1.920", "H 0.686 3.965 -1.665", "H 0.330 -0.837 3.829", "H -1.868 3.002 0.996"], "saddle 2": ["N -0.079 2.432 1.523", "Si -0.628 0.901 0.365", "N -0.722 2.007 -0.975", "O 0.874 0.236 0.624", "Si 1.590 -0.934 1.518", "N -1.890 0.499 1.475", "Si -2.784 -0.977 1.620", "O 2.354 -2.900 -1.505", "O -1.058 -0.521 -0.713", "O 0.599 -1.091 -2.378", "O 1.550 1.387 -2.570", "H -0.800 3.152 1.641", "H 0.749 2.905 1.147", "H -1.329 1.753 -1.753", "H -0.804 3.007 -0.803", "H 1.343 -0.703 2.964", "H 1.070 -2.276 1.158", "H 3.047 -0.885 1.257", "H -2.077 1.159 2.229", "H -1.909 -2.165 1.794", "H -3.641 -0.845 2.826", "H -3.662 -1.240 0.450", "H 1.256 -1.764 -2.039", "H 1.983 -3.465 -0.809", "H 2.615 -3.514 -2.210", "H 0.177 2.118 2.464", "H -1.907 -0.472 -1.180", "H 1.087 -0.227 -2.518", "H -0.219 -0.847 -1.542", "H 2.381 1.542 -2.094", "H 0.835 1.727 -1.967"], "intermediate 2": ["N -1.872 0.607 0.684", "Si -0.515 -0.517 -0.328", "N 0.206 -0.889 1.237", "O 0.658 -1.403 -1.236", "Si 2.192 -1.915 -1.368", "N -1.819 -1.426 -1.012", "Si -1.618 -2.736 -2.121", "O 2.023 1.011 1.846", "O 0.706 3.058 2.197", "O -0.085 0.979 -1.008", "O -0.300 3.470 -0.074", "H -1.425 1.312 1.278", "H -2.481 0.052 1.293", "H -0.395 -0.860 2.061", "H 0.726 -1.766 1.269", "H 2.289 -2.886 -2.488", "H 2.647 -2.587 -0.120", "H 3.119 -0.783 -1.642", "H -2.781 -1.217 -0.755", "H -2.986 -3.250 -2.412", "H -1.011 -2.347 -3.420", "H -0.829 -3.872 -1.577", "H 2.497 0.727 2.643", "H -2.485 1.120 0.043", "H 1.362 0.263 1.621", "H 1.290 2.144 2.086", "H 0.275 3.272 1.266", "H 0.240 4.074 -0.607", "H -0.016 2.886 2.827", "H -0.219 2.573 -0.503", "H 0.609 0.907 -1.679"], "saddle 3": ["N -1.818 0.837 0.463", "Si -0.512 -0.433 -0.404", "N 0.130 -0.766 1.217", "O 0.628 -1.463 -1.198", "Si 2.163 -1.987 -1.277", "N -1.842 -1.292 -1.098", "Si -1.683 -2.670 -2.130", "O 2.161 0.822 1.775", "O 1.286 2.698 0.532", "O 0.081 0.990 -1.134", "O -0.808 3.287 2.086", "H -1.380 1.576 1.030", "H -2.488 0.360 1.075", "H -0.493 -0.597 2.008", "H 0.497 -1.713 1.322", "H 2.278 -2.994 -2.361", "H 2.587 -2.617 0.003", "H 3.099 -0.866 -1.568", "H -2.798 -1.004 -0.899", "H -3.071 -3.097 -2.467", "H -0.988 -2.391 -3.413", "H -1.011 -3.831 -1.492", "H 2.973 0.476 1.369", "H -2.372 1.322 -0.249", "H 1.393 0.136 1.564", "H 0.549 3.039 1.111", "H 1.804 1.798 1.177", "H -1.291 4.116 1.939", "H 0.819 2.180 -0.184", "H -0.619 3.271 3.038", "H 0.726 0.812 -1.834"], "intermediate 3": ["N -2.045 1.191 -1.267", "Si -0.605 0.026 -0.598", "N 0.834 -1.077 0.174", "O 0.263 1.395 -0.171", "Si 1.378 2.360 -0.919", "N -0.364 -0.629 -2.175", "Si 0.680 -1.838 -2.856", "O -1.696 -0.524 0.501", "O -0.103 2.024 2.567", "O -1.159 -2.154 2.597", "O 0.923 -0.451 3.072", "H -2.380 1.803 -0.516", "H -2.861 0.663 -1.594", "H 1.750 -0.937 -0.264", "H 0.969 -0.835 1.172", "H 1.771 3.410 0.046", "H 0.783 2.977 -2.130", "H 2.561 1.556 -1.309", "H -0.989 -0.253 -2.889", "H 2.113 -1.501 -2.648", "H 0.459 -3.175 -2.244", "H 0.391 -1.906 -4.307", "H -0.374 -1.652 2.922", "H -1.762 1.806 -2.037", "H -0.823 -3.037 2.378", "H -1.046 2.096 2.779", "H 0.650 -2.087 0.163", "H 0.575 0.475 3.024", "H -1.463 -1.176 1.209", "H 1.638 -0.443 3.725", "H -0.070 1.894 1.596"], "saddle 4": ["N -1.474 0.440 -0.525", "Si 0.016 -0.178 0.539", "N 1.646 -1.113 1.047", "O -0.818 -1.614 0.763", "Si -1.589 -2.669 1.733", "N -0.270 0.719 1.993", "Si 0.316 2.298 2.357", "O 0.557 -1.520 -1.576", "O 0.947 0.946 -0.343", "O -0.022 -0.071 -3.827", "O 0.340 2.354 -2.605", "H 0.380 -1.043 -2.425", "H -1.500 0.005 -1.453", "H 2.414 -0.492 1.323", "H 1.989 -1.695 0.275", "H -2.198 -3.733 0.899", "H -2.657 -1.987 2.510", "H -0.635 -3.291 2.690", "H 0.578 -0.191 -4.579", "H -0.194 3.343 1.428", "H -0.135 2.643 3.730", "H 1.801 2.376 2.318", "H 0.607 1.927 -1.755", "H 1.910 0.864 -0.340", "H -2.362 0.214 -0.069", "H 1.104 2.884 -2.878", "H 1.486 -1.741 1.841", "H 0.140 0.852 -3.507", "H -0.881 0.306 2.696", "H -0.037 -2.286 -1.584", "H -1.460 1.454 -0.675"], "intermediate 4": ["N -1.394 0.408 -0.668", "Si 0.105 -0.383 0.310", "N 1.689 -1.281 1.029", "O -0.759 -1.853 0.463", "Si -1.957 -2.618 1.250", "N -0.351 0.343 1.857", "Si 0.144 1.879 2.439", "O 0.674 -1.184 -1.420", "O 1.050 0.986 -0.185", "O 0.802 0.308 -3.563", "O 0.532 2.667 -2.238", "H 0.721 -0.611 -2.255", "H -1.448 0.136 -1.654", "H 2.358 -0.628 1.448", "H 2.203 -1.832 0.335", "H -1.761 -2.557 2.725", "H -1.984 -4.040 0.830", "H -3.277 -2.002 0.939", "H 0.690 1.233 -3.222", "H -0.310 3.015 1.590", "H -0.460 2.066 3.788", "H 1.618 2.031 2.597", "H 0.744 2.148 -1.419", "H 2.007 0.865 -0.251", "H -2.287 0.145 -0.242", "H 1.254 3.307 -2.333", "H 1.411 -1.926 1.773", "H 0.049 0.157 -4.155", "H -0.885 -0.215 2.519", "H 0.182 -1.992 -1.638", "H -1.357 1.431 -0.650"], "saddle 5": ["N -1.580 -1.889 -0.096", "Si -0.549 -0.311 0.521", "N 0.446 1.292 1.122", "O -1.596 0.718 -0.415", "Si -2.657 1.939 -0.461", "N 0.575 -0.480 -0.941", "Si 0.084 0.143 -2.492", "O -1.541 -0.220 1.962", "O 0.543 -1.377 1.432", "O 3.077 0.219 -0.492", "O 3.051 -1.047 1.556", "H 3.187 1.170 -0.323", "H -2.049 -1.718 -0.990", "H 0.682 1.925 0.352", "H 1.326 1.059 1.589", "H -3.710 1.780 0.583", "H -1.990 3.251 -0.232", "H -3.316 1.975 -1.791", "H 3.172 -0.398 0.550", "H -1.224 -0.351 -2.998", "H 0.081 1.625 -2.500", "H 1.110 -0.301 -3.478", "H 0.182 -1.588 2.305", "H 2.029 -1.245 1.553", "H -0.991 -2.717 -0.219", "H 3.512 -1.896 1.451", "H -0.103 1.832 1.795", "H 2.062 0.053 -0.716", "H 0.922 -1.439 -1.026", "H -2.426 0.141 1.825", "H -2.309 -2.144 0.575"], "intermediate 5": ["N -1.541 -1.831 -0.088", "Si -0.582 -0.233 0.570", "N 0.440 1.345 1.121", "O -1.561 0.749 -0.452", "Si -2.998 1.515 -0.371", "N 0.608 -0.422 -0.998", "Si 0.034 0.295 -2.553", "O -1.672 -0.050 1.891", "O 0.565 -1.261 1.390", "O 3.093 0.985 -0.275", "O 3.253 -1.028 1.540", "H 3.730 0.948 -1.003", "H -1.958 -1.721 -1.017", "H 1.323 1.505 0.619", "H 0.689 1.269 2.112", "H -4.112 0.579 -0.069", "H -2.996 2.594 0.652", "H -3.252 2.131 -1.699", "H 3.341 0.254 0.345", "H -1.246 -0.315 -2.953", "H 0.004 1.763 -2.442", "H 1.068 -0.086 -3.549", "H 0.257 -1.662 2.214", "H 2.270 -1.163 1.488", "H -0.955 -2.671 -0.116", "H 3.642 -1.861 1.234", "H -0.116 2.198 1.022", "H 1.533 0.002 -0.785", "H 0.835 -1.415 -1.127", "H -1.380 -0.373 2.753", "H -2.316 -2.040 0.548"], "saddle 6": ["N -1.398 1.564 0.699", "Si 0.281 0.600 0.807", "N 1.789 -0.594 1.042", "O 1.209 1.867 0.215", "Si 1.696 2.393 -1.258", "N -1.171 -1.322 1.787", "Si -1.843 -2.402 0.579", "O 0.392 0.897 2.466", "O -0.184 -0.195 -0.612", "O -1.923 0.842 -2.428", "O 1.824 -1.706 -1.727", "H -1.423 1.540 -2.876", "H -2.185 1.097 1.160", "H 2.177 -0.948 0.158", "H 2.544 -0.110 1.539", "H 0.537 2.797 -2.095", "H 2.457 1.341 -1.981", "H 2.576 3.569 -1.054", "H 1.648 -2.634 -1.945", "H -2.752 -1.630 -0.295", "H -2.630 -3.508 1.193", "H -0.732 -3.011 -0.185", "H 0.470 -0.785 -1.047", "H -1.263 0.409 -1.834", "H -1.690 1.712 -0.274", "H 2.186 -1.316 -2.538", "H 1.559 -1.417 1.606", "H -1.880 -0.856 2.359", "H -0.539 -1.780 2.448", "H -0.414 1.097 2.959", "H -1.318 2.490 1.131"], "the products' complex": ["N 2.335 1.371 -0.760", "Si 1.082 -0.071 -1.116", "N -0.178 -1.526 -1.495", "O -0.161 1.019 -1.199", "Si -1.054 1.985 -2.186", "N -1.319 0.917 1.668", "Si -0.143 0.911 2.958", "O 1.465 -0.679 0.358", "O 1.959 -0.383 -2.489", "O -2.030 -1.631 0.839", "O 0.305 -2.905 1.392", "H -2.948 -1.871 1.031", "H 2.073 1.897 0.079", "H -0.936 -1.563 -0.792", "H -0.634 -1.420 -2.407", "H -0.192 3.031 -2.790", "H -2.108 2.617 -1.360", "H -1.673 1.177 -3.265", "H -0.956 1.112 0.731", "H -0.826 1.409 4.178", "H 1.030 1.775 2.662", "H 0.350 -0.461 3.220", "H 1.056 -1.509 0.713", "H -1.888 -0.716 1.218", "H 3.287 1.024 -0.603", "H 0.504 -2.933 2.341", "H 0.259 -2.453 -1.498", "H -2.129 1.517 1.829", "H -0.623 -2.572 1.332", "H 1.701 -1.117 -3.064", "H 2.394 2.047 -1.528"]}, "run_times": ["search by a learned potential (OrbMol-v2) plus a model of solvation (31 atoms): 712 s on 32 vCPUs (Intel Xeon).", "convergence of saddles, with the descents to their ends, by B3LYP-D4 in C-PCM water, in PySCF, 14 runs (31 atoms): 453 to 1,089 s each on 8 vCPUs (AMD EPYC).", "relaxation of the lowest candidates by B3LYP-D4 in C-PCM water, in PySCF, 10 runs (18 to 31 atoms): 47 to 694 s each on 8 vCPUs (AMD EPYC, Intel Xeon).", "vibrations by B3LYP-D4 in C-PCM water, in PySCF, 13 runs (31 atoms): 594 to 855 s each on 32 vCPUs (AMD EPYC, Intel Xeon).", "search by a learned potential (OrbMol-v2) plus a model of solvation, 3 runs (13 to 18 atoms): 141 to 310 s each on 16 vCPUs (AMD EPYC).", "vibrations by B3LYP-D4 in C-PCM water, in PySCF, 2 runs (14 to 18 atoms): 98 to 297 s each on 16 vCPUs (AMD EPYC, Intel Xeon).", "relaxation of the lowest candidates by B3LYP-D4 in C-PCM water, in PySCF, 4 runs (3 to 14 atoms): 17 to 174 s each on 4 vCPUs (AMD EPYC).", "vibrations by B3LYP-D4 in C-PCM water, in PySCF, 3 runs (3 to 13 atoms): 7 to 149 s each on 4 vCPUs (AMD EPYC, Intel Xeon).", "search by a learned potential (OrbMol-v2) plus a model of solvation, 2 runs (3 to 7 atoms): 10 to 22 s each on 4 vCPUs (AMD EPYC).", "def2-TZVPD single points in PySCF, in four functionals in SMD water, and in ωB97M-V also in C-PCM and a vacuum, 18 runs (3 to 31 atoms): 18 to 1,412 s each on 4 vCPUs (AMD EPYC, Intel Xeon)."]}